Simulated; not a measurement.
{"formula": "Zr3BN", "space_group": "Cmcm", "property": "relaxed structure and formation energy", "method": {"name": "r²SCAN", "program": "dft", "known_error": "On compounds other than oxides and halides in our tests, it missed measured formation enthalpies by 0.06 eV per atom and volumes by 1.6% on average. Its competing phases and elements may have used one too. Put on one zero, their energies agreed within 0.13 meV per atom in nine of ten, but about one magnetic run in fifty ended in another state."}, "notes": ["A learned potential took the relaxation's first steps, and DFT finished it. No distortion of lower symmetry was looked for, except any that an order of spins or orbitals brings, so the crystal may be unstable against one.", "The hull is built from a list of measured and predicted phases of these elements, in the same method. Most of those were relaxed by a learned potential and then loosely by DFT, which in a few left the potential's cell as it was.", "In our tests the cohesive energies of 22 transition metals missed by 0.4 eV per atom on average, and a compound carries its elements' errors in proportion.", "The states at the Fermi level are averaged over about 0.1 eV.", "A label such as Zr1 counts that element's sites, in the structure's order.", "Our list of phases has no other structure of this formula, so none was compared."], "values": {"formation_energy_eV_per_atom": -1.073, "energy_above_hull_meV_per_atom": 74, "cohesive_energy_eV_per_atom": 6.68, "band_gap_eV": 0.0, "states_at_fermi_level_per_eV_per_atom": 0.54, "unenhanced_sommerfeld_coefficient_mJ_per_K2_per_mol_of_atoms": 1.26, "density_g_per_cm3": 6.6, "volume_Å3_per_atom": 15.03, "magnetic_order": "none", "dimensions_of_bonding": 3, "is_polar": false, "nearest_neighbours_Å": {"Zr–N": 2.25, "Zr–B": 2.43}, "neighbours": {"Zr1": "2 N at 2.25 Å, 2 B at 2.43 Å and 12 Zr at 3.20 to 3.44 Å", "Zr2": "2 N at 2.29 Å (94° apart), 3 B (2 at 2.62 and 1 at 2.88 Å) and 11 Zr at 3.05 to 3.44 Å", "B": "8 Zr (2 at 2.43, 4 at 2.62 and 2 at 2.88 Å)", "N": "6 Zr (2 at 2.25 and 4 at 2.29 Å)"}, "lowest_mixture_of_other_formulas": [{"formula": "Zr2N", "space_group": "P4_2/mnm", "share_of_atoms": 0.45, "formation_energy_eV_per_atom": -1.38, "structure_is_from": "the Materials Project"}, {"formula": "ZrB2", "space_group": "P6/mmm", "share_of_atoms": 0.3, "formation_energy_eV_per_atom": -1.063, "structure_is_from": "the Materials Project"}, {"formula": "Zr4N", "space_group": "Cmce", "share_of_atoms": 0.25, "formation_energy_eV_per_atom": -0.83, "structure_is_from": "Alexandria"}], "energy_above_that_mixture_meV_per_atom": 74}, "structure": {"cell": {"a": 3.355, "b": 10.717, "c": 8.361}, "sites": [["Zr", "4c", 0, 0.0771, 0.25], ["Zr", "8f", 0, 0.3643, 0.0673], ["B", "4c", 0, 0.7413, 0.25], ["N", "4a", 0, 0, 0]], "relaxed_in": "r²SCAN", "before_relaxation": {"source": "a calculated one from the Alexandria database", "space_group": "Cmcm", "cell": {"a": 3.356, "b": 10.767, "c": 8.392}, "sites": [["Zr", "4c", 0, 0.0767, 0.25], ["Zr", "8f", 0, 0.3635, 0.0675], ["B", "4c", 0, 0.7409, 0.25], ["N", "4a", 0, 0, 0]]}}, "notes_on_the_results": {"notes": ["The formation energy is relative to ω-Zr (lower in r²SCAN than its usual form), α-rhombohedral B and N₂ molecules.", "No lower state came from starting with parallel or opposed spins. The first, coarse run had moments, which died in the relaxation."]}, "run_times": {"relaxation_and_ground_state": ["The learned potential PET-MAD, first guess at the structure, which DFT may not use (10 atoms): 15 s on 4 vCPUs (AMD EPYC).", "r²SCAN single point, 11 runs: from 6 s (10 atoms, 288 k-points, light settings) to 1.9 min (20 atoms, 144 k-points, spin-polarised, light settings) on 4 vCPUs, summing to 5.9 min.", "r²SCAN relaxation (10 atoms, 288 k-points, spin-polarised, 5 steps): 33 s on 4 vCPUs (Intel Xeon 6975P-C).", "r²SCAN relaxation (10 atoms, 600 k-points, 4 steps): 12 s on 16 vCPUs (AMD EPYC).", "r²SCAN single point with band energies (10 atoms, 288 k-points, bands at 274 k-points): 21 s on 4 vCPUs (Intel Xeon 6975P-C).", "Together these used 31 vCPU-minutes."]}}